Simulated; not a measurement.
{"material": "amorphous Lu₀.₉Si₀.₁O₁.₅₅ on 4H-SiC", "family": "amorphous insulators on GaN and silicon carbide", "design": {"channel": "4H-SiC", "host": "Lu", "guest": "Si", "share": 0.1, "nitrogen": 0}, "what": "one cell of amorphous Lu₀.₉Si₀.₁O₁.₅₅", "formula": "Lu36O62Si4", "method": "Quenched from the melt with the learned potential PET-MAD, which also gave the vibrations, and relaxed with its cell in r²SCAN (our DFT code). The gap with vibrations is from one snapshot, so its difference from the gap at rest is noisy. A gap is at Γ. It passes over one filled level for every 20 anions, and up to as many empty ones that are spread over fewer than ten atoms. The optical permittivity is from r²SCAN in VASP.", "check_against_measurements": {"summary": "Barriers for holes were compared with 18 photoemission values from three groups, mostly of simple oxides on GaN. A change of insulator within one group's values was 0.63 eV off, against 1.03 eV for predicting no change, but among the metal oxides alone it was hardly better than predicting no change. Barriers for electrons failed the same check (1.6 eV off, no better than no change), and oxynitrides, the interface's own dipole and the other properties are unchecked.", "properties": {"barrier for holes": {"bar": "missed, with an error in a change of 0.63 eV, where 0.5 was allowed and predicting no change gives 1.03", "least_change_taken_as_resolved": "0.65 eV"}}, "failed": {"barrier for electrons": "an error in a change of 1.63 eV, against a bar of 0.50 and 1.60 for predicting no change"}}, "known_limit": "Against 12 measured cases on GaN and SiC, ten of this method's conduction edges were within about 0.8 eV, as often high as low. MgO's was about 3 eV too low, and that of an oxide of Al and Ti 1.5 eV too high. So a change in the barrier for electrons between insulators was no better than predicting none.", "caveats": ["By our own rule, a cell is partly crystallised if its cations' strongest Bragg peak is over half a perfect crystal's. Glassy ones have 0.15 to 0.4 of it, and some lie between.", "The hybrid's gaps of these glasses can miss those of real films by about 2 eV either way. Silica's is 9.9 eV against a measured 8.9 (Afanas'ev and Stesmans, 2000), and MgO's barriers on GaN are 2.3 eV for holes and 0.1 for electrons, against a measured 1.2 and 2.8 (Supardan and colleagues, 2019)."], "quench_ps": 13.8, "partly_crystallised": false, "density_g_cm3": 8.602, "optical_permittivity_zz": 3.502, "gap_ev": {"r2scan": 3.885, "hse06": 5.051, "dielectric_dependent_pbe0": 6.116, "dielectric_dependent_pbe0_with_vibrations": 5.913}, "cations": {"Lu": {"anions_around": 6.139, "median_bond_angstrom": 2.234}, "Si": {"anions_around": 4.0, "median_bond_angstrom": 1.634}}, "largest_force_left_ev_angstrom": 0.044, "structure_from_learned_potential": {"lattice_angstrom": [[11.242, 0.0, 0.0], [0.0, 11.242, 0.0], [0.0, 0.0, 11.242]], "sites_fractional": [["O", 0.6195, 0.98, 0.9939], ["O", 0.0064, 0.5129, 0.5966], ["Si", 0.9127, 0.7382, 0.9746], ["O", 0.9972, 0.2946, 0.4956], ["Lu", 0.6891, 0.8664, 0.4887], ["Lu", 0.1192, 0.2274, 0.6488], ["O", 0.5393, 0.2173, 0.1528], ["Lu", 0.7647, 0.7396, 0.7526], ["O", 0.1744, 0.5874, 0.7892], ["O", 0.1641, 0.9456, 0.1589], ["Lu", 0.199, 0.7628, 0.4397], ["O", 0.4164, 0.5688, 0.801], ["Lu", 0.4108, 0.3381, 0.4653], ["O", 0.09, 0.8157, 0.5838], ["O", 0.9902, 0.3008, 0.7764], ["Lu", 0.9602, 0.9475, 0.527], ["Lu", 0.0228, 0.4826, 0.8116], ["Lu", 0.8984, 0.6255, 0.4597], ["O", 0.0095, 0.0716, 0.9232], ["Lu", 0.2027, 0.7574, 0.7169], ["O", 0.6238, 0.8429, 0.6755], ["Lu", 0.5804, 0.534, 0.9143], ["Lu", 0.3973, 0.588, 0.1771], ["Lu", 0.9965, 0.8947, 0.2307], ["O", 0.8387, 0.7668, 0.5718], ["O", 0.3791, 0.9267, 0.9592], ["O", 0.2317, 0.3523, 0.782], ["O", 0.4874, 0.0678, 0.7386], ["O", 0.7637, 0.6529, 0.3305], ["O", 0.588, 0.2602, 0.4552], ["Lu", 0.4891, 0.6898, 0.6376], ["O", 0.2298, 0.471, 0.1851], ["O", 0.4861, 0.5167, 0.5369], ["Lu", 0.7146, 0.2926, 0.132], ["O", 0.407, 0.0084, 0.2182], ["O", 0.0314, 0.7729, 0.0525], ["O", 0.6506, 0.5985, 0.7126], ["O", 0.8133, 0.7136, 0.0779], ["O", 0.2045, 0.3913, 0.5264], ["O", 0.7416, 0.0935, 0.7945], ["Lu", 0.6496, 0.113, 0.6304], ["Lu", 0.3634, 0.3191, 0.1621], ["Lu", 0.5377, 0.1243, 0.3268], ["Lu", 0.0526, 0.379, 0.2002], ["O", 0.2942, 0.1624, 0.5947], ["O", 0.8493, 0.3641, 0.2523], ["O", 0.0278, 0.0493, 0.6782], ["Lu", 0.2251, 0.0686, 0.2904], ["O", 0.3428, 0.216, 0.9838], ["Lu", 0.5201, 0.8997, 0.8342], ["Lu", 0.3704, 0.214, 0.7779], ["O", 0.0456, 0.4908, 0.3694], ["O", 0.3025, 0.921, 0.4254], ["O", 0.6813, 0.4709, 0.0784], ["O", 0.6632, 0.3875, 0.8293], ["O", 0.8306, 0.97, 0.1422], ["O", 0.6111, 0.7366, 0.915], ["O", 0.2615, 0.6706, 0.0405], ["Lu", 0.7981, 0.2949, 0.4389], ["Lu", 0.3779, 0.995, 0.586], ["O", 0.1971, 0.1149, 0.8082], ["O", 0.3769, 0.841, 0.7065], ["O", 0.9133, 0.6326, 0.8731], ["Lu", 0.2713, 0.5076, 0.9378], ["O", 0.8417, 0.9156, 0.3574], ["O", 0.7847, 0.0223, 0.5476], ["Si", 0.7641, 0.9981, 0.2675], ["O", 0.8152, 0.2185, 0.001], ["Lu", 0.8124, 0.5524, 0.1798], ["Lu", 0.6282, 0.4224, 0.642], ["O", 0.163, 0.2213, 0.1614], ["Si", 0.0837, 0.0223, 0.8094], ["O", 0.5404, 0.7427, 0.4541], ["O", 0.0366, 0.7358, 0.3315], ["O", 0.5374, 0.0067, 0.4856], ["O", 0.7522, 0.2744, 0.6269], ["Lu", 0.3096, 0.4875, 0.6658], ["O", 0.9869, 0.5388, 0.1313], ["O", 0.4624, 0.453, 0.2984], ["Lu", 0.2165, 0.8537, 0.0075], ["O", 0.3598, 0.2145, 0.3307], ["Lu", 0.4589, 0.0711, 0.0495], ["O", 0.7429, 0.1389, 0.2937], ["O", 0.5351, 0.7142, 0.1939], ["O", 0.0628, 0.0049, 0.3745], ["O", 0.4518, 0.3368, 0.6624], ["O", 0.6323, 0.9355, 0.269], ["Lu", 0.8142, 0.0324, 0.9538], ["Lu", 0.8063, 0.2673, 0.8137], ["Lu", 0.1425, 0.2251, 0.9633], ["Lu", 0.446, 0.8439, 0.3133], ["O", 0.2986, 0.7123, 0.2845], ["Lu", 0.1288, 0.6403, 0.1849], ["O", 0.1302, 0.8889, 0.8374], ["O", 0.1046, 0.4081, 0.9772], ["O", 0.8564, 0.8486, 0.897], ["O", 0.2903, 0.6601, 0.5739], ["Si", 0.0652, 0.4247, 0.4958], ["Lu", 0.5964, 0.5699, 0.3865], ["O", 0.7438, 0.4755, 0.4807], ["Lu", 0.6544, 0.8127, 0.0852], ["O", 0.4309, 0.4661, 0.0315]]}, "structure_after_r2scan": {"lattice_angstrom": [[11.076, 0.05, 0.006], [0.05, 11.542, 0.43], [0.006, 0.43, 11.195]], "sites_fractional": [["O", 0.6195, 0.9659, 0.9958], ["O", 0.0119, 0.5181, 0.5854], ["Si", 0.9178, 0.7345, 0.9739], ["O", 0.999, 0.3093, 0.4964], ["Lu", 0.6812, 0.8818, 0.4978], ["Lu", 0.1196, 0.2331, 0.6447], ["O", 0.5381, 0.2174, 0.1415], ["Lu", 0.7694, 0.7404, 0.7541], ["O", 0.1756, 0.5786, 0.7841], ["O", 0.1654, 0.9466, 0.161], ["Lu", 0.1973, 0.7696, 0.4429], ["O", 0.417, 0.5589, 0.8031], ["Lu", 0.4166, 0.3372, 0.457], ["O", 0.0854, 0.8187, 0.586], ["O", 0.9928, 0.2985, 0.7875], ["Lu", 0.9591, 0.9542, 0.5288], ["Lu", 0.0217, 0.4809, 0.8074], ["Lu", 0.8945, 0.6391, 0.4576], ["O", 0.0093, 0.0623, 0.9211], ["Lu", 0.1962, 0.7547, 0.723], ["O", 0.6206, 0.8413, 0.6842], ["Lu", 0.5847, 0.5313, 0.9203], ["Lu", 0.3953, 0.5851, 0.1834], ["Lu", 0.9965, 0.8941, 0.2335], ["O", 0.834, 0.7688, 0.5719], ["O", 0.3768, 0.9302, 0.9685], ["O", 0.2261, 0.3419, 0.7662], ["O", 0.484, 0.0628, 0.7392], ["O", 0.767, 0.6563, 0.3162], ["O", 0.5994, 0.2564, 0.4408], ["Lu", 0.4876, 0.6941, 0.6475], ["O", 0.231, 0.4654, 0.185], ["O", 0.4873, 0.5308, 0.5484], ["Lu", 0.7208, 0.2826, 0.129], ["O", 0.4072, 0.0148, 0.218], ["O", 0.0271, 0.7741, 0.0621], ["O", 0.6565, 0.6014, 0.7257], ["O", 0.81, 0.6936, 0.0652], ["O", 0.2114, 0.4034, 0.5142], ["O", 0.7356, 0.0972, 0.7969], ["Lu", 0.6459, 0.1233, 0.6279], ["Lu", 0.3611, 0.3104, 0.1447], ["Lu", 0.5387, 0.1246, 0.324], ["Lu", 0.0581, 0.375, 0.1834], ["O", 0.2936, 0.1661, 0.5882], ["O", 0.8555, 0.3543, 0.2508], ["O", 0.0309, 0.053, 0.6743], ["Lu", 0.2254, 0.0688, 0.2835], ["O", 0.3453, 0.2145, 0.9737], ["Lu", 0.5152, 0.8935, 0.842], ["Lu", 0.3722, 0.2106, 0.7716], ["O", 0.0425, 0.4994, 0.3536], ["O", 0.3054, 0.9207, 0.4271], ["O", 0.6869, 0.464, 0.0802], ["O", 0.6677, 0.3862, 0.8388], ["O", 0.822, 0.9448, 0.1411], ["O", 0.5971, 0.7291, 0.9293], ["O", 0.2569, 0.6722, 0.0418], ["Lu", 0.7959, 0.3145, 0.4435], ["Lu", 0.3715, 0.9975, 0.5891], ["O", 0.1999, 0.1104, 0.8074], ["O", 0.3713, 0.8386, 0.7159], ["O", 0.9323, 0.6416, 0.8688], ["Lu", 0.2697, 0.5207, 0.9458], ["O", 0.841, 0.9192, 0.3641], ["O", 0.7823, 0.0287, 0.5532], ["Si", 0.7578, 0.9877, 0.2617], ["O", 0.8181, 0.2013, 0.004], ["Lu", 0.8148, 0.5388, 0.1842], ["Lu", 0.63, 0.4334, 0.6516], ["O", 0.1672, 0.2198, 0.1508], ["Si", 0.086, 0.0206, 0.808], ["O", 0.5396, 0.7554, 0.4618], ["O", 0.0329, 0.7358, 0.3379], ["O", 0.5345, 0.0179, 0.4944], ["O", 0.7489, 0.2834, 0.6301], ["Lu", 0.3132, 0.4882, 0.6612], ["O", 0.9892, 0.5374, 0.118], ["O", 0.4717, 0.4658, 0.3143], ["Lu", 0.2134, 0.8549, 0.0141], ["O", 0.362, 0.2185, 0.3262], ["Lu", 0.4648, 0.0695, 0.0449], ["O", 0.7392, 0.1254, 0.2696], ["O", 0.5329, 0.7083, 0.2109], ["O", 0.0645, 0.0022, 0.3718], ["O", 0.4621, 0.3314, 0.6537], ["O", 0.625, 0.9295, 0.2799], ["Lu", 0.8131, 0.0219, 0.9523], ["Lu", 0.8053, 0.2625, 0.817], ["Lu", 0.1381, 0.2257, 0.9471], ["Lu", 0.4409, 0.8431, 0.3103], ["O", 0.2921, 0.7103, 0.2865], ["Lu", 0.1203, 0.6325, 0.1993], ["O", 0.1316, 0.8876, 0.8372], ["O", 0.1098, 0.405, 0.9743], ["O", 0.8565, 0.8463, 0.8945], ["O", 0.2901, 0.6693, 0.5805], ["Si", 0.0691, 0.4355, 0.4849], ["Lu", 0.5928, 0.5909, 0.3898], ["O", 0.7442, 0.4861, 0.4816], ["Lu", 0.658, 0.7976, 0.0923], ["O", 0.4314, 0.4685, 0.0402]]}, "run_times": ["r²SCAN and HSE06 on the channel's crystal in our DFT code (8 atoms): 8 s on 16 vCPUs (Intel Xeon).", "melt, quench and vibrations of the glass with PET-MAD, 6 runs (102 atoms): 2,100 to 2,197 s each on 4 vCPUs (AMD EPYC).", "r²SCAN relaxation of the glass in our DFT code, 6 runs (102 atoms): 210 to 1,377 s each on 16 vCPUs (AMD EPYC, Intel Xeon).", "levels of the glass in our DFT code, once with HSE06 and twice with dielectric-dependent PBE0, 6 runs (102 atoms): 785 to 1,165 s each on 16 vCPUs (AMD EPYC, Intel Xeon).", "melt and quench of the insulator on the channel with PET-MAD, 10 runs (277 atoms): 814 to 1,359 s each on 16 vCPUs (AMD EPYC, Intel Xeon).", "r²SCAN relaxation of the stack in our DFT code, 10 runs (373 atoms): 285 to 1,320 s each on 16 vCPUs (Intel Xeon)."]}